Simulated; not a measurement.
{"formula": "NbON", "space_group": "Fdd2", "property": "orbital make-up of the electronic states", "method": {"name": "r²SCAN, with Löwdin's projections of the states", "program": "our DFT code", "known_error": "In our tests on 61 crystals, our DFT code and VASP agreed within 0.05 eV on a centre and 1 point on a share nine times in ten, but another choice of orbitals often changes a share by 10 to 60% of itself, and typically moves a centre by 0.1 eV, or by 0.3 for an early metal's d and 0.7 for a metal's p."}, "notes": ["Our DFT code projects the states on free atoms' orbitals, made orthogonal by Löwdin's method, and our own script averages over energy, so counts and shares are approximate.", "A shell's centre is the mean energy of the middle 80% of its filled states, over all its element's atoms, and its marks are the means around their 10% and 90% points. Its count includes its share of the bonds, so a formally empty shell has one too.", "What a shell has below the lowest energy that is counted, as in the 2s bands of N, O and F, is left out, so its count can be short.", "Energies are from the valence-band top, and states are counted down to −12 eV. A shell may have gaps between its marks, so its centre is a mean and needn't be a level. Weight in a distant band can pull a mark far out, and the centre too.", "The shares of the highest filled and the lowest empty state are means over any states that are degenerate with them. Those within 0.3 eV can differ, since a flatter band nearby can outweigh that state.", "The rest of the states lies in shells that aren't named, such as most elements' outer s, or in no orbital, as between the atoms. Most metals' empty p shells aren't projected on, so their neighbours' counts and shares take in part of that weight.", "The remaining notes are on the crystal's structure and ground state.", "The gap in r²SCAN is typically 20 to 30% too narrow, by our tests."], "values": {"filled_shells": {"Nb 4d": {"electrons_per_atom": 2.6, "centre_eV": -3.98, "lower_mark_eV": -5.8, "upper_mark_eV": -1.4}, "O 2p": {"electrons_per_atom": 4.8, "centre_eV": -3.2, "lower_mark_eV": -5.5, "upper_mark_eV": -1.0}, "N 2p": {"electrons_per_atom": 4.0, "centre_eV": -2.69, "lower_mark_eV": -5.4, "upper_mark_eV": -0.6}}, "shares_within_0.3_eV_of_the_valence_band_top_percent": {"N 2p": 65, "O 2p": 23, "Nb 4d": 9, "the rest": 4}, "shares_within_0.3_eV_of_the_conduction_band_bottom_percent": {"Nb 4d": 89, "N 2p": 6, "O 2p": 4, "the rest": 2}, "shares_of_the_highest_filled_state_percent": {"N 2p": 66, "O 2p": 25, "Nb 4d": 7, "the rest": 3}, "shares_of_the_lowest_empty_state_percent": {"Nb 4d": 91, "O 2p": 5, "N 2p": 4, "the rest": 1}}, "structure": {"cell": {"a": 8.153, "b": 10.002, "c": 6.361}, "sites": [["Nb", "16b", 0.0502, 0.2265, 0], ["O", "16b", 0.0911, 0.1492, 0.2861], ["N", "16b", 0.0293, 0.1251, 0.7184]], "relaxed_in": "r²SCAN", "starting_structure": "a calculated one from the Alexandria database"}, "ground_state": {"method": "r²SCAN", "program": "our DFT code", "energy_above_hull_meV_per_atom": 71, "magnetic_order": "none"}, "notes_on_the_results": {"notes": ["The remaining notes are on the crystal's structure and ground state.", "The crystal lies 71 meV per atom above another structure of this formula, a measured one (COD 1525453) in space group P2_1/c."]}, "run_times": {"this_property": ["Our DFT code, r²SCAN single point with density of states (12 atoms, 6×6×6 k-mesh, 13×13×13 k-mesh for the density of states): 63 s on 16 vCPUs (Intel Xeon)."]}}